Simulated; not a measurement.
{"formula": "Ra2GdUO6", "space_group": "Fm-3m", "property": "Mössbauer parameters", "of": {"nucleus": "155Gd"}, "method": {"name": "r²SCAN", "program": "dft", "known_error": "In our tests its isomer shifts missed 17 measured ones by 0.02 mm/s on average, of a range of 0.7."}, "notes": ["The parameters are for atoms at rest. Velocities are for the γ ray of 86.5 keV. They are calculated without the U, on the structure and in the magnetic order that r²SCAN+U gave.", "The isomer shift is against a source in SmPd₃, from the density at the nucleus by a straight line that is fitted to the measured shifts of 17 sites. Thirteen of those sites are in closely related silicides, and none is in an oxide.", "The values leave out spin–orbit coupling.", "The remaining notes are on the crystal's structure and ground state.", "Nearly all the compounds of Ra from which the hull is built are copies of like elements' compounds, so a missing competing phase is likelier than usual.", "The ground state's moments on uranium are the spins alone, without the orbital moments that spin–orbit coupling brings. The real moments on uranium, and their order, may be quite different, or they may vanish.", "In our tests on UO₂, CeO₂ and CeF₃, the gap in r²SCAN+U was about 1 to 3 eV too narrow (against the measured gaps in Chen and Kaltsoyannis, J. Phys. Chem. C 126, 11426, 2022; Lukens et al., Chemical Science, 2023; and Itoh et al., Journal of Luminescence, 2009).", "With spin–orbit coupling a gap in r²SCAN+U is usually too narrow, so it needn't be nearer the real one than the gap without.", "r²SCAN+U can choose the wrong magnetic order, or give one to a crystal that really has none."], "caution": "The crystal's structure or ground state is in some doubt; see the notes after the results.", "structure": {"cell": {"a": 8.876}, "sites": [["Ra", "8c", 0.25, 0.25, 0.25], ["Gd", "4a", 0, 0, 0], ["U", "4b", 0.5, 0.5, 0.5], ["O", "24e", 0.2572, 0, 0]], "relaxed_in": "r²SCAN+U (U = 1 eV on uranium)", "starting_structure": "a guess, made by putting other elements into another crystal's structure, with its cell estimated from like compounds, by learned potentials and a fit to DFT's volumes"}, "values": {"sites": {"Gd": {"isomer_shift_mm_per_s": 0.44, "quadrupole_coupling_mm_per_s": 0}}}, "ground_state": {"method": "r²SCAN+U", "program": "dft", "energy_above_hull_meV_per_atom": 0, "magnetic_order": "antiferromagnetic", "kind_of_order_is_decided_in_this_method": false}, "notes_on_the_results": {"notes": ["No hyperfine field is given, since in our tests at Eu and Gd its contact part was 3 to 8 times the whole measured field.", "The remaining notes are on the crystal's structure and ground state.", "The magnetic order is undecided, since the lowest states are too close to rank with confidence.", "The electrons with a U may settle in several states, and this is the lowest that a search found in this cell."]}, "run_times": {"this_property": ["r²SCAN single point (20 atoms, 32 k-points, spin-polarised): 91 s on 4 vCPUs (Intel Xeon).", "r²SCAN single point (20 atoms, 108 k-points, spin-polarised): 61 s on 16 vCPUs (Intel Xeon).", "r²SCAN single point with electric field gradients (20 atoms, 108 k-points, spin-polarised): 17 s on 16 vCPUs (AMD EPYC).", "Together these used 27 vCPU-minutes."]}}